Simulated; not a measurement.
{"formula": "RbNaAl2Cl8", "space_group": "R-3", "property": "effective masses", "method": {"name": "r²SCAN+rVV10 without spin–orbit coupling or phonons, as the bare bands' conductivity masses, averaged over each edge's carriers at 300 K", "program": "The DFT code and BoltzTraP2 26.3.1", "known_error": "We have no test on bands as narrow as its holes', whose masses depend strongly on the functional, and whose real carriers often hop as small polarons, while in our tests the electrons' masses of 12 semiconductors were 8% off HSE06's."}, "notes": ["A carrier's mass is the harmonic mean over directions.", "The distance to the next band is the least at one k-point, among the states within 0.1 eV of the edge.", "Coordinates of k are in the reciprocal axes of the conventional cell.", "The remaining notes are on the crystal's structure and ground state.", "The gap of a halide in r²SCAN+rVV10 is typically 25 to 35% too narrow, by our tests."], "structure": {"cell": {"a": 6.362, "c": 27.141}, "sites": [["Rb", "3a", 0, 0, 0], ["Na", "3b", 0, 0, 0.5], ["Al", "6c", 0, 0, 0.2516], ["Cl", "6c", 0, 0, 0.3305], ["Cl", "18f", 0.0023, 0.3573, 0.4397]], "relaxed_in": "r²SCAN+rVV10", "starting_structure": "a calculated one from the Alexandria database"}, "values": {"electron_mass_mₑ": 0.43, "electron_masses_by_direction_mₑ": {"in the ab plane": 0.42, "along c": 0.45}, "electron_density_of_states_mass_mₑ": 0.43, "effective_density_of_conduction_states_at_300_K_per_cm3": 7e+18, "conduction_bottom_at": "Γ", "distance_to_the_next_conduction_band_eV": 1.32, "hole_mass_mₑ": 10, "hole_masses_by_direction_mₑ": {"in the ab plane": 13, "along c": 7.4}, "hole_density_of_states_mass_mₑ": 19, "effective_density_of_valence_states_at_300_K_per_cm3": 2e+21, "valence_top_at": "zone-boundary point k = (0, 0.5, 1)", "distance_to_the_next_valence_band_eV": 0.0}, "ground_state": {"method": "r²SCAN+rVV10", "program": "dft", "energy_above_hull_meV_per_atom": 0, "magnetic_order": "none"}, "run_times": {"this_property": ["r²SCAN+rVV10 single point with band energies, 5 runs (12 atoms, 32 k-points): from 7 s (bands at 35 k-points) to 16 s (bands at 267 k-points) on 16 vCPUs, summing to 63 s.", "r²SCAN+rVV10 single point with band energies, 2 runs (12 atoms, 32 k-points): 7 s (bands at 3 k-points) and 7 s (bands at 1 k-point) on 4 vCPUs (Intel Xeon).", "BoltzTraP2, band interpolation and Boltzmann transport (12 atoms, 8 bands, 531 irreducible k-points): 16 s on 4 vCPUs (AMD EPYC).", "Together these used 19 vCPU-minutes."]}}